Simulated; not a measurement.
{"formula": "GeAsSe", "space_group": "C2/m", "property": "point defect", "of": {"defect": "O on Se's site"}, "method": {"name": "r²SCAN+rVV10 supercell at one k-point, searched from several starting structures in PBEsol, corrected for its size, and set against HSE06's band edges", "program": "VASP 6.6.1, with our DFT code for the band edges and the permittivity, and pydefect 0.10.1 for the correction", "known_error": "This sort of defect wasn't checked systematically, but donors' levels deeper than 0.1 eV were 0.4 eV from measured ones on average, and anion vacancies' 0.6 eV; formation energies were 0.5 eV off for Schottky and Frenkel pairs, nearly all in halides, and a like calculation of neutral oxygen vacancies was 0.8 eV off."}, "notes": ["Charges from +2 to −2 were calculated, in a supercell of 48 atoms whose images lie 10.2 Å apart. There, at one mean-value k-point, away from Γ, VASP relaxed twelve defect structures with PBEsol, and then, with r²SCAN+rVV10, the best at each charge that the defect held. A relaxation stops, often at its first step in the second functional, once it is predicted to gain under 4 meV more in the first or 8 meV in the second, and that gain is counted. One that runs out of steps may have up to 50 meV left. The size correction (after Kumagai and Oba) uses a static permittivity of 8.3 to 14.9 by axis.", "O₂ is taken as no richer than at 1000 K and 1 bar, and all else is at 0 K.", "An electron that might trap itself beside it wasn't sought. Only the nearest neighbours are listed, so longer bonds may be left out."], "caution": "Some of these results are doubtful; see the notes after them.", "values": {"host_band_gap_eV": 1.08, "stable_charges": [0], "transition_levels": [], "formation_energy_with_fermi_level_at_valence_band_top_eV": {"0": 0.9}, "formation_energy_with_fermi_level_in_mid_gap_eV": 0.9, "growth_for_these_energies": {"favours_the_defect": "most", "chemical_potentials_from_elements_at_0_K_eV": {"O": -2.77, "Se": -0.36}, "in_equilibrium_with": ["the phases into which the crystal would decompose, in its place", "solid GeAs₂ from the Materials Project", "solid GeO₂ from the Materials Project"]}}, "structure": {"cell": {"a": 11.511, "b": 3.84, "c": 6.773, "beta": 93.78}, "sites": [["Ge", "4i", 0.0514, 0, 0.2916], ["As", "4i", 0.4003, 0, 0.9192], ["Se", "4i", 0.1454, 0, 0.6151]], "relaxed_in": "r²SCAN+rVV10", "starting_structure": "a calculated one from the Alexandria database"}, "ground_state": {"method": "r²SCAN+rVV10", "program": "our DFT code", "energy_above_hull_meV_per_atom": 59, "magnetic_order": "none"}, "notes_on_the_results": {"notes": ["Aligned by the mean electrostatic potential, HSE06's valence-band top lies 0.22 eV below r²SCAN+rVV10's, and its conduction-band bottom 0.20 eV above r²SCAN+rVV10's, whose gap is 0.66 eV with the supercell's settings. Unless it is said below, a deep level stays put while those edges move, so its depth changes by that edge's shift.", "The defect is neutral at every Fermi level, with no level in the gap.", "At a charge of 0, it has 2 Ge at 1.83 Å, where Se had 2 Ge at 2.38 Å, and lies 0.7 Å off the site.", "These energies put the crystal 36 meV per atom above its competing phases of other formulas, so it is taken as level with them, which narrows the chemical potentials' range or fixes them.", "The remaining notes are on the crystal's structure and ground state.", "The crystal lies 59 meV per atom above another structure of this formula, a measured one (COD 1524563) in space group Pnna.", "At its size, the gap in r²SCAN+rVV10 is typically 20 to 40% too narrow, by our tests, and can be under half the real one."]}, "run_times": {"this_property": ["Our DFT code, r²SCAN single point, 2 runs (6 atoms): 5 s (60 k-points) and 12 s (288 k-points) on 4 vCPUs (AMD EPYC).", "Our DFT code, r²SCAN single point with band energies (6 atoms, 162 k-points, bands at 235 k-points): 8 s on 16 vCPUs (AMD EPYC).", "Our DFT code, r²SCAN single point with band energies, 3 runs (6 atoms): from 8 s (162 k-points, bands at 15 k-points) to 12 s (162 k-points, bands at 50 k-points) on 4 vCPUs (AMD EPYC), summing to 30 s.", "Our DFT code, HSE06 single point with band energies (6 atoms, 108 k-points, bands at 6 k-points): 99 s on 16 vCPUs (AMD EPYC).", "Our DFT code, r²SCAN DFPT Γ-point phonons, permittivity and Born charges with their ground state (6 atoms, 288 k-points, further k-points of its own for the field's response): 87 s on 16 vCPUs (AMD EPYC).", "pydefect, finite-size charge corrections, 11 runs: 2 to 3 s each on 4 vCPUs (AMD EPYC), summing to 28 s.", "Its runs, timed or not, include those on the perfect crystal, and any on an element, but not those behind its hull of competing phases."]}}